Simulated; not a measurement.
{"formula": "Sr3SbN", "space_group": "P6_3/mmc", "property": "lattice thermal conductivity", "of": {"temperature_K": 300}, "method": {"name": "the phonons' Boltzmann equation with three-phonon, four-phonon and isotope scattering, and wave-like tunnelling between branches, on forces from r²SCAN+rVV10", "program": "The DFT code, phono3py 4.13 and FourPhonon 1.3, with our own scripts for the force constants", "known_error": "In our test of r²SCAN near 300 K on 44 crystals that are bonded in three dimensions, it lay typically 13% above single crystals' measured values and 50% above polycrystals', and one in ten was off by a factor of 2."}, "notes": ["The crystal is taken as perfectly ordered, and any mixing of its elements on one kind of site, as in a solid solution, would usually lower the conductivity, and greatly if their masses differ widely.", "The conductivity is a mean over directions, for the perfect lattice as it is at 0 K, whether or not that survives to this temperature.", "The force constants were fitted to the forces in 68 randomly displaced supercells, with Born charges found by perturbation theory with r²SCAN.", "The strongest bonds set the cubic forces' share, which says little of a loosely held atom.", "The carriers' medians are weighted by the heat that each mode carries, and that of the free path needn't be the product of the other two. These medians follow whichever modes still carry the heat, so more scattering can raise them.", "The carriers' speed along a direction is only its part that way, and the figures that name no direction are of the mean.", "Branches are counted from the lowest at each wavevector.", "The phonons' mesh has 891 wavevectors, and a listed mode's share of the heat is that of all its equivalent wavevectors together. The modes nearest Γ also stand for the longer waves that the mesh misses, so their shares, and those of the lowest frequencies, depend on the mesh.", "Tunnelling between branches is in the conductivity, and is left out of the shares of the heat and of the medians.", "Wavevectors q are in the reciprocal axes of the conventional cell.", "The values leave out spin–orbit coupling.", "The remaining notes are on the crystal's structure and ground state.", "Without spin–orbit coupling, a narrow gap in r²SCAN+rVV10 of a compound of Sb, Te, Hg or Tl can be too wide as well as too narrow."], "caution": "Some of these results are doubtful; see the notes after them.", "structure": {"cell": {"a": 7.191, "c": 6.295}, "sites": [["Sr", "6h", 0.8439, 0.6878, 0.25], ["Sb", "2c", "1/3", "2/3", 0.25], ["N", "2a", 0, 0, 0]], "relaxed_in": "r²SCAN+rVV10", "starting_structure": "a calculated one from the Alexandria database"}, "values": {"conductivity_W_per_m_K": 2.8, "conductivity_by_axis_W_per_m_K": {"a": 1.4, "b": 1.4, "c": 5.6}, "isotopically_pure_conductivity_W_per_m_K": 2.8, "conductivity_in_100_nm_grains_W_per_m_K": 2.4, "conductivity_by_axis_within_one_100_nm_grain_W_per_m_K": {"a": 1.1, "b": 1.1, "c": 4.9}, "frequency_below_which_heat_is_carried_in_100_nm_grains_cm-1": {"50%": 69, "90%": 341}, "percent_of_heat_by_the_lowest_three_branches_in_100_nm_grains": 41, "lattice_thermal_diffusivity_mm2_per_s": 2.1, "isochoric_heat_capacity_MJ_per_m3_K": 1.37, "heat_carriers": {"median_free_path_nm": 11, "median_speed_km_per_s": 2.5, "median_lifetime_ps": 4.2, "percent_of_heat_capacity_that_carries_half_the_heat": 4.1}, "heat_carriers_along_the_best_direction": {"median_speed_km_per_s": 2.8, "median_lifetime_ps": 3.6, "percent_of_heat_capacity_that_carries_half_the_heat": 3.3}, "heat_carriers_along_the_worst_direction": {"median_speed_km_per_s": 1.7, "median_lifetime_ps": 7.8, "percent_of_heat_capacity_that_carries_half_the_heat": 0.51}, "frequency_below_which_heat_is_carried_cm-1": {"50%": 60, "90%": 328}, "percent_of_heat_by_frequency_cm-1": {"0 to 50": 44, "50 to 100": 23, "100 to 150": 19, "150 to 200": 4, "200 to 250": 0, "250 to 300": 0, "300 to 350": 2, "350 to 400": 7, "over 400": 1}, "percent_of_heat_by_branch": {"1": 17, "2": 17, "3": 14, "4": 2, "5": 3, "6": 6, "7 to 30": 41}, "modes_that_carry_the_most_heat": [{"branch": 3, "at": "q = (1/9, 0, 0)", "equivalent_wavevectors": 6, "frequency_cm-1": 24, "speed_km_per_s": 4.0, "lifetime_ps": 36, "percent_of_heat": 4.0}, {"branch": 2, "at": "q = (1/9, 0, 1/11)", "equivalent_wavevectors": 12, "frequency_cm-1": 21, "speed_km_per_s": 3.0, "lifetime_ps": 26, "percent_of_heat": 3.1}, {"branch": 2, "at": "q = (1/9, 0, 0)", "equivalent_wavevectors": 6, "frequency_cm-1": 15, "speed_km_per_s": 2.4, "lifetime_ps": 62, "percent_of_heat": 2.6}, {"branch": 1, "at": "q = (1/3, 2/9, 1/11)", "equivalent_wavevectors": 24, "frequency_cm-1": 25, "speed_km_per_s": 4.5, "lifetime_ps": 5.3, "percent_of_heat": 1.8}, {"branch": 1, "at": "q = (1/9, 1/9, 1/11)", "equivalent_wavevectors": 12, "frequency_cm-1": 24, "speed_km_per_s": 4.0, "lifetime_ps": 11, "percent_of_heat": 1.7}, {"branch": 3, "at": "q = (1/9, 0, 1/11)", "equivalent_wavevectors": 12, "frequency_cm-1": 25, "speed_km_per_s": 3.2, "lifetime_ps": 14, "percent_of_heat": 1.7}, {"branch": 1, "at": "q = (1/3, 2/9, 2/11)", "equivalent_wavevectors": 24, "frequency_cm-1": 47, "speed_km_per_s": 4.3, "lifetime_ps": 3.5, "percent_of_heat": 1.4}, {"branch": 3, "at": "q = (0, 0, 1/11)", "equivalent_wavevectors": 2, "frequency_cm-1": 22, "speed_km_per_s": 4.3, "lifetime_ps": 34, "percent_of_heat": 1.3}], "heat_capacity_weighted_anharmonic_linewidth_percent_of_frequency": 2.8, "cubic_forces_at_classical_thermal_displacements_percent_of_harmonic": 15, "four_phonon_percent_of_heat_carrying_phonons_scattering": 15, "tunnelling_percent_of_conductivity": 5}, "ground_state": {"method": "r²SCAN+rVV10", "program": "dft", "energy_above_hull_meV_per_atom": 28, "magnetic_order": "none"}, "notes_on_the_results": {"notes": ["The conductivity would be 25% higher without four-phonon scattering, and 8% lower in the relaxation-time approximation.", "Our own correction for the longest sound waves, which phono3py's mesh samples poorly, gives 6% of the conductivity.", "The grains' walls are taken to scatter every phonon. The conductivity in grains includes 0.15 W/(m K) of tunnelling, which was calculated again with the walls' scattering added to the modes' widths. The values by axis within one grain include tunnelling.", "Tunnelling isn't calculated again for the mean values without four-phonon scattering and with one isotope of each element, but is held at 0.15 W/(m K).", "By the fitted force constants, the lowest optical mode at Γ is 48 cm⁻¹, moving the atoms mostly perpendicular to c, with 100% of its kinetic energy on Sr; and the lowest mode of the waves that double the cell, at M, is 11 cm⁻¹, moving the atoms mostly along c, with 95% of its kinetic energy on Sr. Under 40 cm⁻¹ the fit can be off by tens of cm⁻¹, and can hide a weak instability. A mode can be low because its atoms are heavy, so these shares needn't show which atom is held most loosely.", "In its harmonic spectrum, by frozen waves, a mode at Γ or on the zone's boundary is too soft, beside the calculation's noise, to be sure of its frequency or that it's real.", "The remaining notes are on the crystal's structure and ground state.", "The crystal lies 28 meV per atom above another structure of this formula, one from the Materials Project in space group Pm-3m."]}, "run_times": {"this_property": ["Drawing of randomly displaced supercells: 1 s on 4 vCPUs (AMD EPYC).", "r²SCAN+rVV10 single point, 72 runs: from 5 s (30 atoms, 9 k-points) to 42 s (50 atoms, 12 k-points) on 16 vCPUs, summing to 16 min.", "r²SCAN DFPT permittivity and Born charges with their ground state (10 atoms, 5×5×5 k-mesh, 576-point k-mesh for the density and further k-points of its own for the field's response): 39 s on 16 vCPUs (AMD EPYC).", "phono3py and FourPhonon, phonon Boltzmann transport with three-phonon scattering and randomly sampled four-phonon processes, after a fit of force constants to given forces (10 atoms, 891 three-phonon q-points): 2.1 min on 16 vCPUs (AMD EPYC).", "Together these used 5.0 vCPU-hours."]}}